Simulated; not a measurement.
{"formula": "Li2MoO4", "space_group": "R-3", "property": "the electronic and static permittivities, Born charges and optical vibrations at Γ", "method": {"name": "the dielectric response, starting from the crystal as relaxed in PBE+D3", "program": "our DFT code", "run_in": "PBE+D3", "as_run": ["Our DFT code calculated the response to a field and the vibrations at Γ by perturbation theory in PBE+D3, for the relaxed crystal."], "by_quantity": ["birefringence: PBE+D3, of the electrons alone, at long wavelengths; in size", "refractive index: PBE+D3, of the electrons alone, at long wavelengths"], "in_general": "Perturbation theory gives the electronic permittivity and, except in most magnets, the Born charges. Where it can't take the ground state's functional, another stands in. Harmonic vibrations give the ions' part. Against measurements, r²SCAN's electronic permittivity was typically 5% off (HSE06's 2%), at worst 31% high or 66% low, and the top frequency 3%. Across 120 crystals, r²SCAN's static permittivity was typically 4% off below 20, and 21% above. Our DFT code gives the electrons' response and force constants. A repeat uses VASP. Our own scripts take slopes where runs give only forces or Berry phases, impose symmetry and sum rules, find the modes, and apply Gonze and Lee's formulas."}, "notes": ["Our DFT code calculated the response to a field and the vibrations at Γ by perturbation theory in PBE+D3, for the relaxed crystal."], "structure": {"cell": {"a": 14.311, "c": 9.553}, "sites": [["Li", "18f", 0.0191, 0.2117, 0.4144], ["Li", "18f", 0.0229, 0.2139, 0.0846], ["Mo", "18f", 0.0189, 0.2141, 0.7494], ["O", "18f", 0.0014, 0.3283, 0.7486], ["O", "18f", 0.0874, 0.2129, 0.5949], ["O", "18f", 0.0888, 0.2138, 0.9035], ["O", "18f", 0.0976, 0.2091, 0.25]], "relaxed_in": "PBE+D3", "starting_structure": "a measured one from the Crystallography Open Database"}, "values": {"electronic_permittivity": 2.89, "static_permittivity": 5.4, "refractive_index": 1.701, "birefringence": 0.004, "lowest_optical_vibration_at_Γ_in_cm⁻¹": 53, "highest_vibration_at_Γ_without_the_longitudinal_shift_in_cm⁻¹": 906, "highest_vibration_at_Γ_with_the_longitudinal_shift_in_cm⁻¹": 917}, "notes_on_the_results": {"notes": ["Electronic permittivity ε∞, with the ions held: 2.89 in the plane of a and b and 2.90 along c, with a mean of 2.89. Well below the gap and above the vibrations, the mean gives a refractive index of 1.701, and the birefringence is 0.004, with the higher index for a field along c.", "Born charges in e, as means over directions, with their range over an element's sites: Li +1.17 to +1.18, Mo +3.51, O −1.48 to −1.44.", "Static permittivity, with the ions free and the cell held: 5.34 in the plane of a and b and 5.61 along c, with a mean of 5.43. Of the 2.54 that the ions add to the mean, 0.48 comes from the vibration at 436 cm⁻¹ (kinetic energy 62% Li and 37% O) and 0.37 from that at 818 cm⁻¹ (80% O and 20% Mo). The lowest vibration that adds 0.1 or more is at 300 cm⁻¹ (64% O, 25% Li and 10% Mo), and adds 0.16. The polar vibrations' mean frequency, weighted by what each adds and taken over inverse squares, is 352 cm⁻¹. That leaves out those under 132 cm⁻¹, which together add only 0.03.", "Optical vibrations at Γ, without the longitudinal shift, run from 53 to 906 cm⁻¹, and number 123. The lowest one's kinetic energy is 49% Mo and 47% O, and the highest one's 97% O. With the field that a long polar wave brings, the highest frequency in any direction is 917 cm⁻¹, and that vibration's kinetic energy is 81% O and 16% Mo."]}, "run_times": {"this_calculation": ["Our DFT code, PBE+D3 DFPT Γ-point phonons, permittivity and Born charges with their ground state (42 atoms, 3×3×3 k-mesh): 32 min on 16 vCPUs (Intel Xeon)."]}}